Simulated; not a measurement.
{"formula": "MgGeAs2", "space_group": "I-42d", "property": "pair of antisites", "of": {"defect": "Ge and Mg on each other's sites", "charge": 0}, "method": {"name": "r²SCAN supercell, relaxed in a fixed cell", "program": "dft", "known_error": "It wasn't checked against measurement; in seven tests a larger cell changed it by up to 0.34 eV, and may change it by more where the two atoms aren't neighbours or leave their sites."}, "notes": ["Two nearby atoms of unlike elements, from among As, Ge and Mg, were exchanged in a supercell of 64 atoms that repeats every 11.9 Å, and all atoms were relaxed in the fixed cell.", "Only the neutral defect was calculated, though in a crystal with a gap a charged one may cost less.", "The remaining notes are on the crystal's structure and ground state.", "The gap in r²SCAN is typically 20 to 30% too narrow, by our tests."], "values": {"energy_to_exchange_two_nearby_atoms_eV": 1.23}, "structure": {"cell": {"a": 5.962, "c": 11.097}, "sites": [["Mg", "4a", 0, 0, 0], ["Ge", "4b", 0, 0, 0.5], ["As", "8d", 0.2752, 0.25, 0.125]], "relaxed_in": "r²SCAN", "starting_structure": "a calculated one from the Materials Project"}, "ground_state": {"method": "r²SCAN", "program": "dft", "energy_above_hull_meV_per_atom": 8, "magnetic_order": "none"}, "notes_on_the_results": {"notes": ["The cheapest pair is Ge–Mg (4.22 Å), whose exchange takes 1.23 eV.", "The mean distance to the atoms that were nearest to each site goes from 2.44 to 2.55 Å with Mg on Ge's site (4 As) and from 2.62 to 2.51 Å with Ge on Mg's site (4 As).", "The crystal's gap in r²SCAN is 1.22 eV, and the swap leaves no level deep in it, and no free electrons or holes. Its empty levels lie down to about 0.1 eV under the conduction band.", "A learned potential (PET-OMat) gave DFT its first guesses, and found no other low minimum by pushing the atoms around this pair, leaving aside any in which it goes back. Also relaxed: Ge–Mg (4.07 Å), 0.09 eV higher; As–Ge (2.44 Å), 0.44 eV higher. A further pair was relaxed only with that potential, which puts As–Mg (2.62 Å) higher, though it can misrank them."]}, "run_times": {"this_property": ["The learned potential PET-OMat, relaxations of a supercell with an antisite pair (64 atoms, 4 defect positions): 26 s on 16 vCPUs (AMD EPYC).", "r²SCAN relaxation in a fixed cell (64 atoms, 9 k-points, 4 steps): 5 s on one H100 GPU.", "r²SCAN relaxation in a fixed cell, 3 runs (64 atoms, 9 k-points): from 46 s (4 steps) to 71 s (5 steps) on 16 vCPUs, summing to 2.8 min.", "r²SCAN single point, 2 runs (64 atoms, 9 k-points, spin-polarised): 69 to 83 s each on 16 vCPUs (AMD EPYC).", "r²SCAN single point, 6 runs: from 4 s (8 atoms, 72 k-points) to 9.3 min (64 atoms, 9 k-points, spin-polarised) on 4 vCPUs, summing to 26 min.", "r²SCAN single point, 2 runs (64 atoms, 9 k-points, spin-polarised): 5 s each on one H100 GPU.", "Together these used 3.3 vCPU-hours and 15 s of an H100.", "Its runs, timed or not, include those on the perfect crystal."]}}